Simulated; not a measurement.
{"material": "monolayer SnSe₂ on Bi(0001)", "family": "contacts to monolayer semiconductors", "design": {"channel": "SnSe2", "contact": "Bi", "face": null}, "system": "monolayer SnSe₂ on Bi(0001)", "channel": "SnSe₂", "contact": "Bi", "contact_structure": "arsenic type", "contact_face": "(0001)", "method": "One unstrained sheet on a slab of the contact, relaxed in r²SCAN+rVV10 by our DFT code, with 0.1 eV of Gaussian smearing, from a structure that the learned potential PET-MAD had chosen and relaxed. The free sheet's HSE06 band edges, with spin–orbit shifts from r²SCAN in VASP, are placed by the electrostatic potential at the sheet's innermost atoms. The values are the cells' weighted mean.", "check_against_measurements": {"summary": "Against published spectra of 18 monolayers on clean conductors (such as those of Bruix et al.), hole barriers were 0.20 eV off (root mean square, and 0.64 at worst), and the change from one channel to another 0.13 eV off, while three monolayer transistors' electron barriers (Xing et al. and Liu et al.) were 0.16 to 0.63 eV under the calculated ones. The change from one contact to another is much less sure: in those spectra it was 0.23 eV off, no better than predicting no change (0.20), and in devices, mostly of thicker flakes that were calculated as one sheet, it was 0.34 eV off against 0.42, a gain that rests on one laboratory's series, with only 5 of 14 large calculated changes measured at half their size or more. One more measured contact gave no result, as its relaxation didn't settle. A later comparison, with one spectrum each of MoSSe, WSSe, PtTe₂, phosphorene, arsenene and PbI₂ (such as that of Sakano et al.), was worse: their hole barriers were 0.38 eV off (0.73 for phosphorene), and a change of channel 0.41 eV, against 0.73 for predicting none. Beyond those, only the dichalcogenides of Mo and W, PtSe₂, InSe and GaSe were compared. The other properties, the metallic compounds and most of the other contacts weren't.", "properties": {"electron barrier": {"bar": "missed, with an error of 0.23 eV in a change of contact in spectra, against 0.20 for predicting no change, though it met the bar in devices and, over all the spectra, for a change of channel", "least_change_taken_as_resolved": "0.45 eV"}, "hole barrier": {"bar": "missed, with an error of 0.23 eV in a change of contact in spectra, against 0.20 for predicting no change, though it met the bar in devices and, over all the spectra, for a change of channel", "least_change_taken_as_resolved": "0.45 eV"}}, "failed": {"a barrier's change between two contacts, against spectra": "an error in a change of 0.23 eV, against a bar of 0.40 and 0.20 for predicting no change, though it beat that against devices"}}, "limits": "This is an ideal, clean and static contact to an undoped sheet, unlike a metal that is evaporated straight onto one. The free sheet's edges are moved rigidly, which leaves out the contact's screening of the gap and the mixing of their states. Barriers read from transistors can be far lower. Only pure Fe, Co and Ni have spin, and no charge density wave is looked for, though a contact's free top layer can relax into one. The sheet can shift one thin slab's work function by up to about 0.3 eV.", "definitions": "The electron barrier is the sheet's conduction edge less the Fermi level, and the hole barrier the Fermi level less its valence edge. The spacing is between the two facing planes of atoms. The work of separation parts the two without letting either relax.", "free_sheet": {"structure": "1T", "lattice_A": [3.816, 3.816], "ionisation_energy_eV": 6.482, "electron_affinity_eV": 5.047}, "values": {"electron_barrier_eV": 0.104, "hole_barrier_eV": 1.331, "work_function_of_slab_underside_eV": 4.048, "vacuum_level_change_on_adding_sheet_eV": 1.105, "rigid_work_of_separation_J_per_m2": 0.353, "spacing_between_outer_planes_A": 3.114}, "cells": [{"contact_thickness": "6 planes", "contact_strains": [-0.025, -0.025], "area_A2": 50.45, "weight": 0.5, "values": {"electron_barrier_eV": 0.11, "hole_barrier_eV": 1.325, "work_function_of_slab_underside_eV": 4.076, "vacuum_level_change_on_adding_sheet_eV": 1.082, "rigid_work_of_separation_J_per_m2": 0.344, "spacing_between_outer_planes_A": 3.151}, "largest_force_eV_per_A": 0.003, "structure_from_learned_potential": {"cell_A": [[7.632, 0.0, 0.0], [-3.816, 6.61, 0.0], [0.0, 0.0, 30.669]], "symbols": ["Sn", "Se", "Se", "Sn", "Se", "Se", "Sn", "Se", "Se", "Sn", "Se", "Se", "Bi", "Bi", "Bi", "Bi", "Bi", "Bi", "Bi", "Bi", "Bi", "Bi", "Bi", "Bi", "Bi", "Bi", "Bi", "Bi", "Bi", "Bi"], "positions_A": [[6.267, 0.006, 22.097], [6.252, 2.214, 23.656], [8.183, 1.139, 20.509], [4.338, 3.306, 22.093], [4.336, 5.517, 23.668], [6.22, 4.424, 20.504], [10.07, 0.009, 22.124], [10.075, 2.222, 23.667], [11.987, 1.076, 20.508], [8.16, 3.328, 22.096], [8.166, 5.51, 23.669], [10.07, 4.416, 20.473], [-0.02, -0.023, 17.294], [3.798, 2.219, 17.29], [-0.003, 4.405, 17.305], [1.248, 2.191, 15.641], [-2.538, 4.404, 15.626], [1.25, 6.612, 15.637], [2.544, 4.407, 13.016], [2.544, 0.0, 13.016], [-1.272, 2.203, 13.016], [0.0, 0.0, 11.353], [3.816, 2.203, 11.353], [0.0, 4.407, 11.353], [1.272, 2.203, 8.667], [-2.544, 4.407, 8.667], [1.272, 6.61, 8.667], [2.544, 4.407, 7.0], [2.544, 0.0, 7.0], [-1.272, 2.203, 7.0]]}, "structure_after_dft": {"cell_A": [[7.632, 0.0, 0.0], [-3.816, 6.61, 0.0], [0.0, 0.0, 30.669]], "symbols": ["Sn", "Se", "Se", "Sn", "Se", "Se", "Sn", "Se", "Se", "Sn", "Se", "Se", "Bi", "Bi", "Bi", "Bi", "Bi", "Bi", "Bi", "Bi", "Bi", "Bi", "Bi", "Bi", "Bi", "Bi", "Bi", "Bi", "Bi", "Bi"], "positions_A": [[6.266, 0.007, 22.039], [6.25, 2.216, 23.604], [8.18, 1.15, 20.443], [4.333, 3.305, 22.033], [4.338, 5.517, 23.612], [6.21, 4.423, 20.437], [10.066, 0.01, 22.054], [10.07, 2.221, 23.61], [11.992, 1.07, 20.444], [8.156, 3.333, 22.036], [8.163, 5.514, 23.613], [10.07, 4.419, 20.412], [-0.001, -0.031, 17.279], [3.811, 2.235, 17.278], [0.018, 4.405, 17.292], [1.262, 2.19, 15.618], [-2.514, 4.406, 15.597], [1.264, 6.623, 15.622], [2.544, 4.407, 13.036], [2.544, 0.0, 13.036], [-1.272, 2.203, 13.036], [0.0, 0.0, 11.382], [3.816, 2.203, 11.382], [0.0, 4.407, 11.382], [1.272, 2.203, 8.782], [-2.544, 4.407, 8.782], [1.272, 6.61, 8.782], [2.544, 4.407, 7.122], [2.544, 0.0, 7.122], [-1.272, 2.203, 7.122]]}}, {"contact_thickness": "8 planes", "contact_strains": [-0.025, -0.025], "area_A2": 50.45, "weight": 0.5, "values": {"electron_barrier_eV": 0.098, "hole_barrier_eV": 1.337, "work_function_of_slab_underside_eV": 4.019, "vacuum_level_change_on_adding_sheet_eV": 1.128, "rigid_work_of_separation_J_per_m2": 0.363, "spacing_between_outer_planes_A": 3.077}, "largest_force_eV_per_A": 0.011, "structure_from_learned_potential": {"cell_A": [[7.632, 0.0, 0.0], [-3.816, 6.61, 0.0], [0.0, 0.0, 34.956]], "symbols": ["Sn", "Se", "Se", "Sn", "Se", "Se", "Sn", "Se", "Se", "Sn", "Se", "Se", "Bi", "Bi", "Bi", "Bi", "Bi", "Bi", "Bi", "Bi", "Bi", "Bi", "Bi", "Bi", "Bi", "Bi", "Bi", "Bi", "Bi", "Bi", "Bi", "Bi", "Bi", "Bi", "Bi", "Bi"], "positions_A": [[-0.398, 0.983, 26.379], [-0.4, 3.199, 27.953], [1.495, 2.096, 24.766], [-2.312, 4.293, 26.4], [-2.327, 6.503, 27.951], [-0.426, 5.434, 24.797], [3.411, 1.003, 26.387], [3.412, 3.179, 27.956], [5.35, 2.095, 24.781], [1.494, 4.29, 26.389], [1.507, 6.499, 27.943], [3.396, 5.357, 24.79], [0.03, 0.032, 21.607], [3.775, 2.193, 21.622], [0.029, 4.346, 21.588], [1.291, 2.182, 19.872], [-2.549, 4.39, 19.975], [1.276, 6.605, 19.981], [2.544, 4.407, 17.327], [2.544, 0.0, 17.327], [-1.272, 2.203, 17.327], [0.0, 0.0, 15.664], [3.816, 2.203, 15.664], [0.0, 4.407, 15.664], [1.272, 2.203, 13.016], [-2.544, 4.407, 13.016], [1.272, 6.61, 13.016], [2.544, 4.407, 11.355], [2.544, 0.0, 11.355], [-1.272, 2.203, 11.355], [0.0, 0.0, 8.669], [3.816, 2.203, 8.669], [0.0, 4.407, 8.669], [1.272, 2.203, 7.0], [5.088, 4.407, 7.0], [5.088, 0.0, 7.0]]}, "structure_after_dft": {"cell_A": [[7.632, 0.0, 0.0], [-3.816, 6.61, 0.0], [0.0, 0.0, 34.956]], "symbols": ["Sn", "Se", "Se", "Sn", "Se", "Se", "Sn", "Se", "Se", "Sn", "Se", "Se", "Bi", "Bi", "Bi", "Bi", "Bi", "Bi", "Bi", "Bi", "Bi", "Bi", "Bi", "Bi", "Bi", "Bi", "Bi", "Bi", "Bi", "Bi", "Bi", "Bi", "Bi", "Bi", "Bi", "Bi"], "positions_A": [[-0.42, 0.991, 26.243], [-0.425, 3.203, 27.827], [1.473, 2.109, 24.628], [-2.336, 4.306, 26.271], [-2.343, 6.517, 27.827], [-0.455, 5.455, 24.662], [3.39, 1.024, 26.254], [3.385, 3.204, 27.832], [5.336, 2.111, 24.646], [1.464, 4.305, 26.254], [1.482, 6.514, 27.815], [3.373, 5.36, 24.654], [0.059, 0.089, 21.573], [3.734, 2.205, 21.586], [0.06, 4.31, 21.551], [1.299, 2.191, 19.763], [-2.544, 4.407, 19.972], [1.282, 6.616, 19.973], [2.544, 4.407, 17.326], [2.544, 0.0, 17.326], [-1.272, 2.203, 17.326], [0.0, 0.0, 15.666], [3.816, 2.203, 15.666], [0.0, 4.407, 15.666], [1.272, 2.203, 13.114], [-2.544, 4.407, 13.114], [1.272, 6.61, 13.114], [2.544, 4.407, 11.456], [2.544, 0.0, 11.456], [-1.272, 2.203, 11.456], [0.0, 0.0, 8.868], [3.816, 2.203, 8.868], [0.0, 4.407, 8.868], [1.272, 2.203, 7.211], [5.088, 4.407, 7.211], [5.088, 0.0, 7.211]]}}], "notes_on_the_results": {"notes": ["in the slab's own method the sheet's conduction edge lies at −0.09 eV from the Fermi level, so with 0.1 eV of smearing electrons enter that band and hold the Fermi level there; the electron barrier uses HSE06's edge with its spin–orbit shift, which lies at +0.19 eV from that one"]}, "run_times": ["starting structure from the learned potential PET-MAD, 2 runs (30 to 36 atoms): 29 to 30 s each on 16 vCPUs (AMD EPYC).", "r²SCAN+rVV10 relaxation in our DFT code, 2 runs (30 to 36 atoms): 143 to 203 s each on 16 vCPUs (AMD EPYC).", "r²SCAN+rVV10 single point in our DFT code, 2 runs (30 to 36 atoms): 94 to 123 s each on 16 vCPUs (AMD EPYC).", "r²SCAN+rVV10 single points on the whole and its two parts in our DFT code, 2 runs (30 to 36 atoms): 63 to 102 s each on 16 vCPUs (AMD EPYC)."]}